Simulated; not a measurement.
{"film": "borophosphosilicate glass with three B and two P to 14 Si", "guest": "Ni", "method": "Plane-wave PAW DFT in our DFT code, at Γ, in fixed periodic cells with one added atom of the guest. Many starts were proposed by a learned potential, and r²SCAN found every structure here, with a cutoff of 330 eV, coarse grids and a held total spin. Energies are single points at those structures, with a free spin and the program's search for lower electronic states, in r²SCAN, r²SCAN+rVV10 and PBEsol at 570 eV, and in HSE06 and DD-PBE0 at 510 eV. (The cutoffs are smooth, and the program's warnings quote their upper ends, 10% higher.) Another method may prefer another site, spin or path than r²SCAN's. DD-PBE0 is PBE0 with 1/ε∞ of exact exchange, here 0.46. A full shell with a wide gap was tested for a magnetic state only in r²SCAN. There is no spin–orbit coupling, and no thermal or zero-point term. A cell's highest filled and lowest empty Kohn–Sham levels are given where they lie at the guest, shifted for its images, which can put them outside the gap.", "cells": "The film is modelled by 5 periodic cells, with no surface, which were chosen from 12 for a low energy and a wide gap. Each was built from chosen groups, with no dangling bond, by Wooten, Winer and Weaire's bond switching on our own rough springs, at a chosen 2.18 g/cm³, so its chemistry is assumed, and a deposited film has more defects. The learned potential PET-MAD-S 1.6 then relaxed each, with or without a brief anneal, and kept whichever of 40 or more local disturbances lowered it, and r²SCAN+rVV10 relaxed it to zero stress. This record uses 2 of them.", "check_against_measurements": "We found no measured energy of solution or charge level to check these against. Ten ions' bonds in silica, two silicate glasses and As₂Se₃ were a mean of 3.7% from those in X-ray absorption, and mostly too long, which missed our mark of 3%. The measured ions have compensating charges nearby, which these lack, and six are in a glass of another composition.", "known_errors": "Cells scatter by a median 0.14 eV, and in 10 trials another seed's first search moved the stablest energy by a mean of 0.15 eV (each about 6% of a typical one), and at worst by 0.65 eV. In cells four times as large, 9 energies at charge +1 moved by a mean of 0.02 eV (about 1%), 16 at +2 by 0.10 eV (2%), and 10 at higher charges by 0.25 eV (5%), and at worst by 0.53 eV. About a tenth of charged sites have a potential that is centred away from the guest, and can be further off. VASP's r²SCAN, at the same structures, differed from 21 energies of solution by a mean of 0.04 eV (1.5%). A search twice as hard found a site over 0.1 eV lower for 16 of 81 charges, and ended that much higher for 3. Real films have rarer and deeper sites, and other defects, than a few small cells do, and their density may differ.", "film_alone": {"atoms_in_a_cell": {"Si": 28, "B": 6, "P": 4, "O": 75}, "density_g_per_cm3": 2.26, "r²SCAN_permittivity_at_Γ_as_a_median_of_three_cells": {"static": 3.95, "optical": 2.19}, "gap_at_Γ_eV": {"r²SCAN": 5.89, "r²SCAN+rVV10": 5.76, "PBEsol": 5.25, "HSE06": 7.01, "DD-PBE0": 9.91}}, "definitions": "An energy of solution is that of moving one atom from its own crystal (ferromagnetic fcc Ni, relaxed in each semilocal method on a dense mesh), or from the vacuum, to the lowest site found in a cell. Any electrons go to or from the middle of that method's gap. A real contact sets another Fermi level, and each eV higher adds the charge × 1 eV, so a negative energy needn't mean that the metal dissolves. A charge is the whole cell's, and needn't be the guest's oxidation state. Its images are corrected by Kumagai and Oba's scheme. Charges from −1 to +3 were tried. A learned potential relaxed over 100 starts in a cell, in its voids and its bonds, and at each charge r²SCAN relaxed the lowest few and some others. In cell 1 r²SCAN also started from low sites found there for Fe. The guest replaces no atom, so a slow reaction with the film could end lower. A charge has values only if r²SCAN leaves no loose electron, hole or spin in the film in at least half of the cells, though the film's own bonds may take up or give a pair of electrons. A level under 0 or over the gap lies in a band. Two of the film's atoms count as bonded up to 0.33 Å over their covalent radii's sum, unless both are Si, Ge, B or P and they share two or more N, O or C neighbours. A bond is listed as broken or made only if their distance also changes by over 0.5 Å, and a metal's contacts with metals, Si or Ge aren't listed.", "stablest_charge_at_mid-gap": {"r²SCAN": "+1", "r²SCAN+rVV10": "+1", "PBEsol": "+1", "HSE06": "+1", "DD-PBE0": "+1"}, "its_mean_energy_of_solution_eV": {"from_its_crystal": {"r²SCAN": 1.64, "r²SCAN+rVV10": 1.58, "PBEsol": 2.27}, "from_the_free_atom": {"r²SCAN": -2.95, "r²SCAN+rVV10": -3.27, "PBEsol": -3.19, "HSE06": -2.92, "DD-PBE0": -3.05}}, "references'_moments_μB": {"the_free_atom": 2.0, "an_atom_of_its_crystal": {"r²SCAN": 0.7, "r²SCAN+rVV10": 0.7, "PBEsol": 0.6}}, "mean_charge_levels_over_the_valence_edge_eV": {"r²SCAN": {"+2/+1": 1.4, "+1/−1": 3.52}, "r²SCAN+rVV10": {"+2/+1": 1.41, "+1/−1": 3.5}, "PBEsol": {"+2/+1": 0.63, "+1/−1": 3.07}, "HSE06": {"+2/+1": 2.17, "+1/−1": 4.49}, "DD-PBE0": {"+2/+1": 4.46, "+1/0": 6.31, "0/−1": 6.63}}, "methods_agree_on": {"the_stablest_charge": true, "the_sign_from_its_crystal": true, "the_sign_from_the_free_atom": true}, "by_charge": {"−1": {"mean_from_its_crystal_eV": {"r²SCAN": 2.78, "r²SCAN+rVV10": 2.81, "PBEsol": 3.15}, "mean_from_the_free_atom_eV": {"r²SCAN": -1.81, "r²SCAN+rVV10": -2.04, "PBEsol": -2.3, "HSE06": -0.94, "DD-PBE0": -0.03}, "r²SCAN_lowest_sites": {"cell 1": {"from_its_crystal_eV": 2.29, "charge_correction_in_that_eV": 0.04, "film's_bonds_changed": {"broken": {"P–O": 1}, "made": {"B–O": 2}}, "neighbours_Å": "O 1.90, O 1.92, O 2.17", "guest's_Bader_charge_e": 0.78, "cell's_moment_μB": 1.0, "guest's_Hirshfeld_moment_μB": 0.95, "highest_filled_level": {"over_the_film's_valence_edge_eV": 4.13, "share_on_the_guest": 0.92}, "lowest_empty_level": {"over_the_film's_valence_edge_eV": 5.59, "share_on_the_guest": 0.8}, "atoms_within_3.6_Å_of_the_guest_xyz": "O -0.17 1.50 -1.16; O 0.55 -1.45 1.13; O -1.56 -1.25 -0.82; O 0.61 -1.59 -2.31; Si -0.98 -1.45 -2.34; O 2.70 -0.94 -0.84; P 0.50 -2.94 1.03; Si -2.17 -2.40 0.20; P -0.72 2.62 -1.96; O -2.59 -1.67 1.57; O 3.21 1.37 0.29; Si 2.21 -1.55 -2.24; O -1.37 -0.18 -3.24; O -0.92 -3.42 0.53"}, "cell 2": {"from_its_crystal_eV": 3.27, "charge_correction_in_that_eV": 0.37, "film's_bonds_changed": {"broken": {"P–O": 1}}, "neighbours_Å": "O 1.92, O 1.98, P 2.09", "guest's_Bader_charge_e": 0.51, "cell's_moment_μB": 1.0, "guest's_Hirshfeld_moment_μB": 0.88, "highest_filled_level": {"over_the_film's_valence_edge_eV": 4.56, "share_on_the_guest": 0.89}, "lowest_empty_level": {"over_the_film's_valence_edge_eV": 6.42, "share_on_the_guest": 0.59}, "atoms_within_3.6_Å_of_the_guest_xyz": "O 1.91 -0.10 -0.10; O -0.38 -1.91 -0.36; P -0.13 2.07 -0.20; Si 2.50 -0.64 -1.43; P 0.26 -2.55 -1.53; O -0.78 2.29 -1.75; O 1.39 2.64 -0.60; O 1.66 -2.05 -1.91; O -0.72 3.11 0.69; O -2.88 0.67 -1.42; Si -1.81 1.30 -2.48; O -1.15 0.04 -3.28"}}}, "0": {"mean_from_its_crystal_eV": {"r²SCAN": 2.41, "r²SCAN+rVV10": 2.38, "PBEsol": 3.25}, "mean_from_the_free_atom_eV": {"r²SCAN": -2.18, "r²SCAN+rVV10": -2.47, "PBEsol": -2.21, "HSE06": -1.7, "DD-PBE0": -1.7}, "r²SCAN_lowest_sites": {"cell 1": {"from_its_crystal_eV": 2.49, "film's_bonds_changed": {"broken": {"P–O": 1}, "made": {"B–O": 2}}, "neighbours_Å": "O 1.88, O 1.90, O 2.08, O 2.16, O 2.48", "guest's_Bader_charge_e": 1.4, "cell's_moment_μB": 2.0, "guest's_Hirshfeld_moment_μB": 1.75, "lowest_empty_level": {"over_the_film's_valence_edge_eV": 1.58, "share_on_the_guest": 0.88}, "atoms_within_3.6_Å_of_the_guest_xyz": "O 0.34 -1.26 1.35; O -0.35 1.66 -0.86; O 0.29 -1.05 -1.77; O -1.84 -1.01 -0.51; O 2.36 -0.56 -0.52; Si -1.32 -1.20 -2.06; Si 1.92 -1.20 -1.94; P 0.28 -2.77 1.28; Si -2.42 -2.20 0.51; P -0.92 2.78 -1.68; O -1.72 0.05 -2.96; O -1.15 -3.21 0.78; O 3.02 1.63 0.67; O 1.32 -3.33 0.35"}, "cell 2": {"from_its_crystal_eV": 2.34, "film's_bonds_changed": {"broken": {"P–O": 1}}, "neighbours_Å": "O 1.82, O 1.84, O 1.91", "guest's_Bader_charge_e": 1.26, "cell's_moment_μB": 2.0, "guest's_Hirshfeld_moment_μB": 1.65, "highest_filled_level": {"over_the_film's_valence_edge_eV": 1.76, "share_on_the_guest": 0.11}, "lowest_empty_level": {"over_the_film's_valence_edge_eV": 3.68, "share_on_the_guest": 0.8}, "atoms_within_3.6_Å_of_the_guest_xyz": "O -0.75 1.65 0.17; O 1.74 0.17 -0.56; O -0.65 -1.48 -1.01; P -0.44 2.92 -0.70; Si 2.35 -0.32 -1.91; P 0.08 -2.23 -2.08; O 1.20 2.91 -0.90; O 1.50 -1.72 -2.37; O -0.78 2.39 -2.24; O -2.56 -1.40 1.85"}}}, "+1": {"mean_from_its_crystal_eV": {"r²SCAN": 1.64, "r²SCAN+rVV10": 1.58, "PBEsol": 2.27}, "mean_from_the_free_atom_eV": {"r²SCAN": -2.95, "r²SCAN+rVV10": -3.27, "PBEsol": -3.19, "HSE06": -2.92, "DD-PBE0": -3.05}, "r²SCAN_lowest_sites": {"cell 1": {"from_its_crystal_eV": 1.55, "charge_correction_in_that_eV": 0.41, "film's_bonds_changed": "none", "neighbours_Å": "O 1.91, O 1.93, O 2.16", "guest's_Bader_charge_e": 0.8, "cell's_moment_μB": 1.0, "guest's_Hirshfeld_moment_μB": 0.96, "highest_filled_level": {"over_the_film's_valence_edge_eV": 2.86, "share_on_the_guest": 0.92}, "lowest_empty_level": {"over_the_film's_valence_edge_eV": 4.36, "share_on_the_guest": 0.79}, "atoms_within_3.6_Å_of_the_guest_xyz": "O -0.28 1.50 -1.14; O 0.63 -1.44 1.13; O -1.57 -1.27 -0.77; O 0.62 -1.78 -2.21; Si -0.96 -1.54 -2.27; P 0.47 -2.91 1.17; Si -2.18 -2.44 0.23; O 3.07 1.17 0.03; O 2.88 -1.26 -1.07; P -0.77 2.60 -1.99; O -1.26 -0.29 -3.24; O -0.87 -3.41 0.54; O -2.65 -1.78 1.60"}, "cell 2": {"from_its_crystal_eV": 1.73, "charge_correction_in_that_eV": 0.41, "film's_bonds_changed": "none", "neighbours_Å": "O 1.91, O 2.00, O 2.02", "guest's_Bader_charge_e": 0.78, "cell's_moment_μB": 1.0, "guest's_Hirshfeld_moment_μB": 0.96, "highest_filled_level": {"over_the_film's_valence_edge_eV": 2.67, "share_on_the_guest": 0.92}, "lowest_empty_level": {"over_the_film's_valence_edge_eV": 4.39, "share_on_the_guest": 0.82}, "atoms_within_3.6_Å_of_the_guest_xyz": "O 0.71 1.74 -0.34; O 0.16 -1.25 -1.54; O -1.30 -1.12 1.06; Si -2.51 0.02 1.21; P 1.41 2.02 -1.61; O -3.06 0.46 -0.23; O 2.32 0.82 -1.97; O -2.03 1.28 2.08; Si -1.60 -2.72 0.75; O 0.18 0.61 3.22; O -1.89 1.20 -2.44; P 0.89 -2.10 -2.51; O -0.18 -3.48 0.84"}}}, "+2": {"mean_from_its_crystal_eV": {"r²SCAN": 3.18, "r²SCAN+rVV10": 3.05, "PBEsol": 4.26}, "mean_from_the_free_atom_eV": {"r²SCAN": -1.41, "r²SCAN+rVV10": -1.8, "PBEsol": -1.2, "HSE06": -1.6, "DD-PBE0": -2.56}, "r²SCAN_lowest_sites": {"cell 1": {"from_its_crystal_eV": 3.03, "charge_correction_in_that_eV": 1.62, "film's_bonds_changed": "none", "neighbours_Å": "O 1.89, O 1.89, O 2.11, O 2.12", "guest's_Bader_charge_e": 1.41, "cell's_moment_μB": 2.0, "guest's_Hirshfeld_moment_μB": 1.76, "lowest_empty_level": {"over_the_film's_valence_edge_eV": 0.17, "share_on_the_guest": 0.89}, "atoms_within_3.6_Å_of_the_guest_xyz": "O 0.47 -1.23 1.36; O -0.41 1.66 -0.82; O -1.79 -1.02 -0.45; O 0.38 -1.29 -1.64; Si -1.23 -1.34 -1.98; O 2.66 -1.02 -0.69; P 0.30 -2.72 1.42; O 2.84 1.38 0.38; Si 1.97 -1.59 -2.02; O -1.50 -0.10 -2.94; Si -2.39 -2.23 0.55; P -0.94 2.76 -1.68; O -1.04 -3.19 0.78"}, "cell 2": {"from_its_crystal_eV": 3.33, "charge_correction_in_that_eV": 1.67, "film's_bonds_changed": "none", "neighbours_Å": "O 1.87, O 1.99, O 2.05, O 2.14, O 2.34", "guest's_Bader_charge_e": 1.39, "cell's_moment_μB": 2.0, "guest's_Hirshfeld_moment_μB": 1.73, "lowest_empty_level": {"over_the_film's_valence_edge_eV": 0.58, "share_on_the_guest": 0.86}, "atoms_within_3.6_Å_of_the_guest_xyz": "O 1.06 -1.31 -0.81; O 1.17 1.56 0.39; O -1.86 0.56 0.65; O -0.93 1.19 -1.51; O -0.57 -1.11 1.98; Si -2.08 1.73 -0.47; Si -1.75 0.04 2.20; P 2.16 1.93 -0.69; O -1.79 -2.51 0.25; Si 0.07 1.64 -2.76; Si -0.97 -2.69 1.65; P 1.80 -2.09 -1.85; O 3.12 0.74 -0.89; O 1.40 2.29 -2.02; O 0.60 0.31 -3.46; O -1.70 3.13 0.22; O -1.29 1.23 3.13"}}}}, "charges_with_no_value": {"+3": "In r²SCAN a hole lies in the film, or in a new bond between its anions, in most or all of the cells."}, "doubts": ["Some of these results are doubtful; see the notes after them."], "notes_on_the_results": {"doubts": ["At charge −1, the cells' sites rank quite differently in DD-PBE0 than in r²SCAN, so the mean there is probably too high, and its levels unsure."]}, "run_times": ["the guest's starting places, by geometry alone, 2 runs: 9 to 10 s each on 4 vCPUs (AMD EPYC 9755).", "relaxations with a learned potential, and not DFT, 20 runs (114 atoms): 7 to 52 s each on one shared H100.", "relaxations at each charge, in r²SCAN at the searches' cutoff, in our DFT code, 2 runs (114 atoms): 309 to 376 s each on one H100.", "relaxations at each charge, in r²SCAN at the searches' cutoff, in our DFT code, 4 runs (114 atoms): 200 to 766 s each on 4 vCPUs (AMD EPYC 9755).", "relaxations of the film with the guest taken out, in r²SCAN at the searches' cutoff, in our DFT code, 4 runs (113 atoms): 396 to 775 s each on 4 vCPUs (AMD EPYC 9755).", "single points in r²SCAN, with the search for lower states, in our DFT code, 4 runs (113 atoms): 44 to 120 s each on 8 vCPUs (AMD EPYC 9755).", "single points in r²SCAN, then r²SCAN+rVV10, then PBEsol, with the search for lower states, in our DFT code, 10 runs (113 to 114 atoms): 68 to 445 s each on 8 vCPUs (AMD EPYC, AMD EPYC 9755, Intel Xeon).", "single points in HSE06, then DD-PBE0, with the search for lower states, in our DFT code, 2 runs (113 atoms): 15 to 17 s each on one H200.", "single points in HSE06, then DD-PBE0, with the search for lower states, in our DFT code, 2 runs (114 atoms): 1,049 to 1,128 s each on 16 vCPUs (AMD EPYC 9755).", "single points in HSE06, then DD-PBE0, with the search for lower states, in our DFT code, 6 runs (114 atoms): 31 to 47 s each on one H100.", "the free atom in r²SCAN, in our DFT code (1 atoms): 366 s on 8 vCPUs (AMD EPYC).", "the free atom in r²SCAN+rVV10, in our DFT code (1 atoms): 402 s on 8 vCPUs (AMD EPYC).", "the free atom in PBEsol, in our DFT code (1 atoms): 344 s on 8 vCPUs (AMD EPYC).", "the free atom in HSE06, in our DFT code (1 atoms): 171 s on 8 vCPUs (AMD EPYC).", "the free atom in DD-PBE0, in our DFT code (1 atoms): 103 s on 8 vCPUs (AMD EPYC).", "the guest's own crystal, relaxed in r²SCAN, in our DFT code (1 atoms): 9 s on 8 vCPUs (AMD EPYC).", "the guest's own crystal, relaxed in r²SCAN+rVV10, in our DFT code (1 atoms): 8 s on 8 vCPUs (AMD EPYC).", "the guest's own crystal, relaxed in PBEsol, in our DFT code (1 atoms): 8 s on 8 vCPUs (AMD EPYC)."]}